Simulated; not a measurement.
{"formula": "Sr2Sb2S5", "space_group": "P2_1/c", "property": "band gap under pressure", "method": {"name": "r²SCAN+rVV10, from cells of slightly less and more volume with the shape and atoms relaxed, at 0 K", "program": "dft", "known_error": "In our tests of r²SCAN on nine mostly stiff crystals without moments, the gap's dE/d ln V was on average 1.0 eV from the measured one and its dE/dP 7 meV per GPa, though a soft crystal's error per GPa can be many times that."}, "notes": ["The slopes leave out spin–orbit coupling, which can change them.", "The remaining notes are on the crystal's structure and ground state.", "The gap in r²SCAN+rVV10 is typically 20 to 30% too narrow, by our tests."], "caution": "Some of these results are doubtful; see the notes after them.", "values": {"gap_slope_with_pressure_meV_per_GPa": null, "gap_slope_with_log_volume_eV": null, "least_direct_gap_slope_with_log_volume_eV": 0.8, "hydrostatic_bulk_modulus_GPa": 30.3}, "structure": {"cell": {"a": 15.493, "b": 5.901, "c": 11.742, "beta": 110.46}, "sites": [["Sr", "4e", 0.1057, 0.1983, 0.3127], ["Sr", "4e", 0.3351, 0.2208, 0.1682], ["Sb", "4e", 0.1307, 0.7478, 0.5741], ["Sb", "4e", 0.3876, 0.6497, 0.9548], ["S", "4e", 0.1011, 0.7006, 0.2652], ["S", "4e", 0.1221, 0.1668, 0.0664], ["S", "4e", 0.2991, 0.7221, 0.1581], ["S", "4e", 0.3073, 0.2089, 0.4063], ["S", "4e", 0.4998, 0.0173, 0.6479]], "relaxed_in": "r²SCAN+rVV10", "starting_structure": "a guess, made by putting other elements into another crystal's structure, and relaxing or resizing it with learned potentials"}, "ground_state": {"method": "r²SCAN+rVV10", "program": "dft", "energy_above_hull_meV_per_atom": 2, "band_gap_eV": 2.21, "band_gap_with_spin_orbit_eV": 2.16, "magnetic_order": "none"}, "notes_on_the_results": {"notes": ["With 2% less and more volume (steps of 0.02 in ln V), and the shape and atoms relaxed, the pressure changes by +0.64 and −0.57 GPa, which is a bulk modulus of 30.3 GPa. Each 1% of volume changes a by 0.31%, b by 0.29% and c by 0.30%, and the angles too.", "The r²SCAN+rVV10 gap changes by −25 meV when squeezed and by +16 meV when stretched. Those make no single slope. The squeezed side alone gives a dE/d ln V of 1.27 eV and the stretched side 0.82, and neither counts as a result.", "The least direct gap changes by −17 meV when squeezed and by +15 meV when stretched, so its dE/d ln V is 0.80 eV and its dE/dP is −26.3 meV per GPa.", "A slope of under 1 eV in the volume is within the method's error, so even its sign is unsure."]}, "run_times": {"this_property": ["r²SCAN+rVV10 relaxation in a fixed cell, 9 runs (36 atoms, 50 k-points): from 58 s (4 steps) to 5.5 min (7 steps) on 16 vCPUs (Intel Xeon), summing to 18 min.", "r²SCAN+rVV10 single point with band energies, 3 runs (36 atoms, 12 k-points, bands at 32 k-points): 25 to 28 s each on 16 vCPUs (Intel Xeon), summing to 79 s.", "Together these used 5.2 vCPU-hours."]}}